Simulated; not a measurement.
{"material": "amorphous Y₀.₇Hf₀.₃O₁N₀.₄₃ on 4H-SiC", "family": "amorphous insulators on GaN and silicon carbide", "design": {"channel": "4H-SiC", "host": "Y", "guest": "Hf", "share": 0.3, "nitrogen": 0.3}, "what": "one periodic stack of amorphous Y₀.₇Hf₀.₃O₁N₀.₄₃ and 4H-SiC(0001), with two interfaces", "formula": "Hf12Y28C120H24N20O48Si120", "method": "Quenched from the melt with the learned potential PET-MAD, and partly relaxed in r²SCAN with the channel's inner planes held. The barriers use this stack's line-up, HSE06 edges for the channel, and dielectric-dependent PBE0 edges for the vibrating glass. The channel is two mirrored halves, whose backs are capped with hydrogen and face each other across a gap.", "check_against_measurements": {"summary": "Barriers for holes were compared with 18 photoemission values from three groups, mostly of simple oxides on GaN. A change of insulator within one group's values was 0.63 eV off, against 1.03 eV for predicting no change, but among the metal oxides alone it was hardly better than predicting no change. Barriers for electrons failed the same check (1.6 eV off, no better than no change), and oxynitrides, the interface's own dipole and the other properties are unchecked.", "properties": {"barrier for holes": {"bar": "missed, with an error in a change of 0.63 eV, where 0.5 was allowed and predicting no change gives 1.03", "least_change_taken_as_resolved": "0.65 eV"}}, "failed": {"barrier for electrons": "an error in a change of 1.63 eV, against a bar of 0.50 and 1.60 for predicting no change"}}, "known_limit": "Against 12 measured cases on GaN and SiC, ten of this method's conduction edges were within about 0.8 eV, as often high as low. MgO's was about 3 eV too low, and that of an oxide of Al and Ti 1.5 eV too high. So a change in the barrier for electrons between insulators was no better than predicting none.", "caveats": ["By our own rule, a cell is partly crystallised if its cations' strongest Bragg peak is over half a perfect crystal's. Glassy ones have 0.15 to 0.4 of it, and some lie between.", "The hybrid's gaps of these glasses can miss those of real films by about 2 eV either way. Silica's is 9.9 eV against a measured 8.9 (Afanas'ev and Stesmans, 2000), and MgO's barriers on GaN are 2.3 eV for holes and 0.1 for electrons, against a measured 1.2 and 2.8 (Supardan and colleagues, 2019)."], "quench_ps": 13.8, "partly_crystallised": false, "strongest_bragg_peak_of_the_cations": 0.446, "barriers_ev": {"electrons": -0.65, "holes": 1.455}, "r2scan_gap_at_one_k_point_ev": 0.689, "largest_force_left_ev_angstrom": 0.12, "structure_from_learned_potential": {"lattice_angstrom": [[9.228, 5.328, 0.0], [-9.228, 5.328, 0.0], [0.0, 0.0, 46.202]], "sites_fractional": [["Si", 0.0017, 0.5014, 0.5968], ["Si", 0.1655, 0.8391, 0.5925], ["Si", 0.0014, 0.0027, 0.5918], ["Si", 0.1721, 0.3379, 0.5926], ["Si", 0.344, 0.6681, 0.593], ["Si", 0.3312, 0.1674, 0.5938], ["Si", 0.5022, 0.5018, 0.5916], ["Si", 0.6747, 0.8343, 0.5927], ["Si", 0.4945, 0.9943, 0.5958], ["Si", 0.6662, 0.3333, 0.5974], ["Si", 0.8334, 0.6674, 0.5926], ["Si", 0.8373, 0.1674, 0.5968], ["C", 0.1709, 0.6695, 0.5818], ["C", 0.3333, 0.0018, 0.5796], ["C", 0.1677, 0.169, 0.579], ["C", 0.336, 0.5011, 0.5786], ["C", 0.5058, 0.8353, 0.5797], ["C", 0.5019, 0.3327, 0.5805], ["C", 0.6692, 0.667, 0.5783], ["C", 0.8362, 0.0043, 0.5796], ["C", 0.6672, 0.1664, 0.5831], ["C", 0.8336, 0.4987, 0.5815], ["C", 0.9984, 0.8341, 0.5789], ["C", 0.0014, 0.3355, 0.5811], ["Si", 0.1673, 0.6669, 0.5397], ["Si", 0.3337, 0.0004, 0.539], ["Si", 0.1669, 0.1671, 0.5385], ["Si", 0.3335, 0.5002, 0.5382], ["Si", 0.501, 0.8341, 0.539], ["Si", 0.5009, 0.3327, 0.5392], ["Si", 0.6671, 0.6667, 0.5382], ["Si", 0.8336, 0.0015, 0.5389], ["Si", 0.6669, 0.167, 0.5405], ["Si", 0.8328, 0.4987, 0.5397], ["Si", 0.9995, 0.8333, 0.5383], ["Si", 0.9995, 0.3336, 0.5397], ["C", 0.1667, 0.5, 0.5251], ["C", 0.3333, 0.8333, 0.5251], ["C", 0.1667, 1.0, 0.5251], ["C", 0.3333, 0.3333, 0.5251], ["C", 0.5, 0.6667, 0.5251], ["C", 0.5, 0.1667, 0.5251], ["C", 0.6667, 0.5, 0.5251], ["C", 0.8333, 0.8333, 0.5251], ["C", 0.6667, 1.0, 0.5251], ["C", 0.8333, 0.3333, 0.5251], ["C", 0.0, 0.6667, 0.5251], ["C", 0.0, 0.1667, 0.5251], ["Si", 0.1667, 0.5, 0.4841], ["Si", 0.3333, 0.8333, 0.4841], ["Si", 0.1667, 1.0, 0.4841], ["Si", 0.3333, 0.3333, 0.4841], ["Si", 0.5, 0.6667, 0.4841], ["Si", 0.5, 0.1667, 0.4841], ["Si", 0.6667, 0.5, 0.4841], ["Si", 0.8333, 0.8333, 0.4841], ["Si", 0.6667, 1.0, 0.4841], ["Si", 0.8333, 0.3333, 0.4841], ["Si", 0.0, 0.6667, 0.4841], ["Si", 0.0, 0.1667, 0.4841], ["C", 0.1667, 0.6667, 0.4705], ["C", 0.3333, 0.0, 0.4705], ["C", 0.1667, 0.1667, 0.4705], ["C", 0.3333, 0.5, 0.4705], ["C", 0.5, 0.8333, 0.4705], ["C", 0.5, 0.3333, 0.4705], ["C", 0.6667, 0.6667, 0.4705], ["C", 0.8333, 0.0, 0.4705], ["C", 0.6667, 0.1667, 0.4705], ["C", 0.8333, 0.5, 0.4705], ["C", 0.0, 0.8333, 0.4705], ["C", 0.0, 0.3333, 0.4705], ["Si", 0.1667, 0.6667, 0.4296], ["Si", 0.3333, 0.0, 0.4296], ["Si", 0.1667, 0.1667, 0.4296], ["Si", 0.3333, 0.5, 0.4296], ["Si", 0.5, 0.8333, 0.4296], ["Si", 0.5, 0.3333, 0.4296], ["Si", 0.6667, 0.6667, 0.4296], ["Si", 0.8333, 0.0, 0.4296], ["Si", 0.6667, 0.1667, 0.4296], ["Si", 0.8333, 0.5, 0.4296], ["Si", 0.0, 0.8333, 0.4296], ["Si", 0.0, 0.3333, 0.4296], ["C", 1.0, 0.5, 0.4161], ["C", 0.1667, 0.8333, 0.4161], ["C", 0.0, 0.0, 0.4161], ["C", 0.1667, 0.3333, 0.4161], ["C", 0.3333, 0.6667, 0.4161], ["C", 0.3333, 0.1667, 0.4161], ["C", 0.5, 0.5, 0.4161], ["C", 0.6667, 0.8333, 0.4161], ["C", 0.5, 1.0, 0.4161], ["C", 0.6667, 0.3333, 0.4161], ["C", 0.8333, 0.6667, 0.4161], ["C", 0.8333, 0.1667, 0.4161], ["Si", 1.0, 0.5, 0.3752], ["Si", 0.1667, 0.8333, 0.3752], ["Si", 0.0, 0.0, 0.3752], ["Si", 0.1667, 0.3333, 0.3752], ["Si", 0.3333, 0.6667, 0.3752], ["Si", 0.3333, 0.1667, 0.3752], ["Si", 0.5, 0.5, 0.3752], ["Si", 0.6667, 0.8333, 0.3752], ["Si", 0.5, 1.0, 0.3752], ["Si", 0.6667, 0.3333, 0.3752], ["Si", 0.8333, 0.6667, 0.3752], ["Si", 0.8333, 0.1667, 0.3752], ["C", 0.1667, 0.6667, 0.3615], ["C", 0.3333, 0.0, 0.3615], ["C", 0.1667, 0.1667, 0.3615], ["C", 0.3333, 0.5, 0.3615], ["C", 0.5, 0.8333, 0.3615], ["C", 0.5, 0.3333, 0.3615], ["C", 0.6667, 0.6667, 0.3615], ["C", 0.8333, 0.0, 0.3615], ["C", 0.6667, 0.1667, 0.3615], ["C", 0.8333, 0.5, 0.3615], ["C", 0.0, 0.8333, 0.3615], ["C", 0.0, 0.3333, 0.3615], ["H", 0.1667, 0.6667, 0.3383], ["H", 0.3333, 0.0, 0.3383], ["H", 0.1667, 0.1667, 0.3383], ["H", 0.3333, 0.5, 0.3383], ["H", 0.5, 0.8333, 0.3383], ["H", 0.5, 0.3333, 0.3383], ["H", 0.6667, 0.6667, 0.3383], ["H", 0.8333, 0.0, 0.3383], ["H", 0.6667, 0.1667, 0.3383], ["H", 0.8333, 0.5, 0.3383], ["H", 0.0, 0.8333, 0.3383], ["H", 0.0, 0.3333, 0.3383], ["Si", 0.0, 0.5089, 0.0015], ["Si", 0.1652, 0.8352, 0.9997], ["Si", 0.001, 0.0047, 0.0002], ["Si", 0.1698, 0.3378, 0.0084], ["Si", 0.3278, 0.6659, 0.9991], ["Si", 0.3362, 0.1673, 0.0001], ["Si", 0.4947, 0.4988, 0.0005], ["Si", 0.6641, 0.8357, 0.9983], ["Si", 0.5003, 0.0025, 0.9991], ["Si", 0.6691, 0.3376, 0.9981], ["Si", 0.8345, 0.6745, 0.9995], ["Si", 0.841, 0.1728, 0.9967], ["C", 0.1671, 0.6708, 0.0142], ["C", 0.3336, 0.0012, 0.0136], ["C", 0.1697, 0.1698, 0.0139], ["C", 0.334, 0.5055, 0.0156], ["C", 0.4971, 0.8334, 0.0125], ["C", 0.5008, 0.334, 0.0137], ["C", 0.6648, 0.6689, 0.0126], ["C", 0.8325, 0.0026, 0.0126], ["C", 0.6705, 0.1701, 0.0119], ["C", 0.832, 0.505, 0.0135], ["C", 0.0005, 0.8377, 0.0139], ["C", 0.002, 0.3393, 0.0137], ["Si", 0.1672, 0.668, 0.0547], ["Si", 0.3339, 0.0002, 0.0543], ["Si", 0.1674, 0.1664, 0.0554], ["Si", 0.3342, 0.5019, 0.0559], ["Si", 0.4996, 0.8335, 0.0538], ["Si", 0.5008, 0.3332, 0.0543], ["Si", 0.6668, 0.6674, 0.0539], ["Si", 0.832, 0.9998, 0.0537], ["Si", 0.6673, 0.167, 0.0534], ["Si", 0.8325, 0.501, 0.0543], ["Si", 0.9996, 0.8335, 0.0544], ["Si", 0.9994, 0.334, 0.0552], ["C", 0.1667, 0.5, 0.068], ["C", 0.3333, 0.8333, 0.068], ["C", 0.1667, 1.0, 0.068], ["C", 0.3333, 0.3333, 0.068], ["C", 0.5, 0.6667, 0.068], ["C", 0.5, 0.1667, 0.068], ["C", 0.6667, 0.5, 0.068], ["C", 0.8333, 0.8333, 0.068], ["C", 0.6667, 1.0, 0.068], ["C", 0.8333, 0.3333, 0.068], ["C", 0.0, 0.6667, 0.068], ["C", 0.0, 0.1667, 0.068], ["Si", 0.1667, 0.5, 0.109], ["Si", 0.3333, 0.8333, 0.109], ["Si", 0.1667, 1.0, 0.109], ["Si", 0.3333, 0.3333, 0.109], ["Si", 0.5, 0.6667, 0.109], ["Si", 0.5, 0.1667, 0.109], ["Si", 0.6667, 0.5, 0.109], ["Si", 0.8333, 0.8333, 0.109], ["Si", 0.6667, 1.0, 0.109], ["Si", 0.8333, 0.3333, 0.109], ["Si", 0.0, 0.6667, 0.109], ["Si", 0.0, 0.1667, 0.109], ["C", 0.1667, 0.6667, 0.1226], ["C", 0.3333, 0.0, 0.1226], ["C", 0.1667, 0.1667, 0.1226], ["C", 0.3333, 0.5, 0.1226], ["C", 0.5, 0.8333, 0.1226], ["C", 0.5, 0.3333, 0.1226], ["C", 0.6667, 0.6667, 0.1226], ["C", 0.8333, 0.0, 0.1226], ["C", 0.6667, 0.1667, 0.1226], ["C", 0.8333, 0.5, 0.1226], ["C", 0.0, 0.8333, 0.1226], ["C", 0.0, 0.3333, 0.1226], ["Si", 0.1667, 0.6667, 0.1635], ["Si", 0.3333, 0.0, 0.1635], ["Si", 0.1667, 0.1667, 0.1635], ["Si", 0.3333, 0.5, 0.1635], ["Si", 0.5, 0.8333, 0.1635], ["Si", 0.5, 0.3333, 0.1635], ["Si", 0.6667, 0.6667, 0.1635], ["Si", 0.8333, 0.0, 0.1635], ["Si", 0.6667, 0.1667, 0.1635], ["Si", 0.8333, 0.5, 0.1635], ["Si", 0.0, 0.8333, 0.1635], ["Si", 0.0, 0.3333, 0.1635], ["C", 1.0, 0.5, 0.177], ["C", 0.1667, 0.8333, 0.177], ["C", 0.0, 0.0, 0.177], ["C", 0.1667, 0.3333, 0.177], ["C", 0.3333, 0.6667, 0.177], ["C", 0.3333, 0.1667, 0.177], ["C", 0.5, 0.5, 0.177], ["C", 0.6667, 0.8333, 0.177], ["C", 0.5, 1.0, 0.177], ["C", 0.6667, 0.3333, 0.177], ["C", 0.8333, 0.6667, 0.177], ["C", 0.8333, 0.1667, 0.177], ["Si", 1.0, 0.5, 0.218], ["Si", 0.1667, 0.8333, 0.218], ["Si", 0.0, 0.0, 0.218], ["Si", 0.1667, 0.3333, 0.218], ["Si", 0.3333, 0.6667, 0.218], ["Si", 0.3333, 0.1667, 0.218], ["Si", 0.5, 0.5, 0.218], ["Si", 0.6667, 0.8333, 0.218], ["Si", 0.5, 1.0, 0.218], ["Si", 0.6667, 0.3333, 0.218], ["Si", 0.8333, 0.6667, 0.218], ["Si", 0.8333, 0.1667, 0.218], ["C", 0.1667, 0.6667, 0.2316], ["C", 0.3333, 0.0, 0.2316], ["C", 0.1667, 0.1667, 0.2316], ["C", 0.3333, 0.5, 0.2316], ["C", 0.5, 0.8333, 0.2316], ["C", 0.5, 0.3333, 0.2316], ["C", 0.6667, 0.6667, 0.2316], ["C", 0.8333, 0.0, 0.2316], ["C", 0.6667, 0.1667, 0.2316], ["C", 0.8333, 0.5, 0.2316], ["C", 0.0, 0.8333, 0.2316], ["C", 0.0, 0.3333, 0.2316], ["H", 0.1667, 0.6667, 0.2548], ["H", 0.3333, 0.0, 0.2548], ["H", 0.1667, 0.1667, 0.2548], ["H", 0.3333, 0.5, 0.2548], ["H", 0.5, 0.8333, 0.2548], ["H", 0.5, 0.3333, 0.2548], ["H", 0.6667, 0.6667, 0.2548], ["H", 0.8333, 0.0, 0.2548], ["H", 0.6667, 0.1667, 0.2548], ["H", 0.8333, 0.5, 0.2548], ["H", 0.0, 0.8333, 0.2548], ["H", 0.0, 0.3333, 0.2548], ["O", 0.2387, 0.7593, 0.7428], ["Y", 0.7745, 0.9892, 0.8659], ["Y", 0.0973, 0.2113, 0.8177], ["N", 0.6694, 0.3509, 0.9609], ["O", 0.1003, 0.9451, 0.7463], ["N", 0.4695, 0.9724, 0.6323], ["N", 0.6628, 0.3534, 0.8556], ["O", 0.9236, 0.613, 0.8185], ["Y", 0.9794, 0.317, 0.7441], ["Y", 0.3109, 0.9746, 0.9336], ["N", 0.0668, 0.4467, 0.8478], ["O", 0.6081, 0.2493, 0.7848], ["N", 0.5265, 0.9786, 0.7469], ["Y", 0.8542, 0.8943, 0.7735], ["Y", 0.8513, 0.5296, 0.9353], ["Y", 0.0778, 0.3914, 0.9426], ["O", 0.008, 0.0963, 0.8598], ["Y", 0.8568, 0.3396, 0.6613], ["O", 0.7421, 0.7568, 0.85], ["O", 0.0523, 0.0457, 0.6834], ["N", 0.8583, 0.171, 0.635], ["Hf", 0.6961, 0.0109, 0.7203], ["O", 0.1474, 0.8055, 0.6892], ["N", 0.0258, 0.9582, 0.8087], ["Hf", 0.6529, 0.631, 0.7182], ["O", 0.1104, 0.9409, 0.9058], ["O", 0.6561, 0.8348, 0.9624], ["O", 0.4963, 0.9997, 0.9635], ["O", 0.3741, 0.0922, 0.7076], ["O", 0.0192, 0.0201, 0.9658], ["Hf", 0.0398, 0.1849, 0.6517], ["O", 0.762, 0.195, 0.8882], ["Y", 0.9868, 0.8383, 0.6588], ["N", 0.5163, 0.4836, 0.6873], ["O", 0.5665, 0.0154, 0.6887], ["O", 0.6737, 0.8259, 0.7039], ["Y", 0.1009, 0.5655, 0.804], ["Hf", 0.5534, 0.1545, 0.8758], ["O", 0.8732, 0.6048, 0.8837], ["O", 0.9235, 0.2291, 0.7916], ["N", 0.8734, 0.193, 0.9607], ["O", 0.6084, 0.0311, 0.8423], ["Y", 0.4573, 0.138, 0.6571], ["Hf", 0.4981, 0.3448, 0.9424], ["O", 0.4301, 0.2037, 0.9065], ["Y", 0.5526, 0.8475, 0.6558], ["O", 0.3513, 0.7168, 0.6869], ["Hf", 0.2581, 0.4816, 0.8691], ["Y", 0.3185, 0.4929, 0.6957], ["O", 0.146, 0.8434, 0.6281], ["O", 0.824, 0.6505, 0.6899], ["O", 0.4705, 0.9664, 0.9016], ["Y", 0.527, 0.6632, 0.8215], ["Y", 0.2005, 0.6973, 0.649], ["O", 0.5088, 0.5116, 0.6267], ["Y", 0.6855, 0.0497, 0.9341], ["Hf", 0.3516, 0.8878, 0.7099], ["N", 0.618, 0.8515, 0.7908], ["Y", 0.4744, 0.6423, 0.9344], ["N", 0.6596, 0.3397, 0.6374], ["Hf", 0.4074, 0.7689, 0.7707], ["Hf", 0.0993, 0.1038, 0.7237], ["O", 0.3392, 0.1608, 0.9644], ["Y", 0.6769, 0.09, 0.7958], ["Y", 0.9602, 0.7964, 0.8447], ["O", 0.7737, 0.2433, 0.7211], ["O", 0.1629, 0.8329, 0.9648], ["Y", 0.2161, 0.9769, 0.7882], ["N", 0.2897, 0.8067, 0.8035], ["O", 0.8289, 0.6716, 0.6287], ["O", 0.6178, 0.532, 0.9175], ["O", 0.5629, 0.4239, 0.7454], ["N", 0.9095, 0.0741, 0.7387], ["N", 0.0043, 0.5076, 0.6341], ["Y", 0.2283, 0.1383, 0.878], ["O", 0.3218, 0.1655, 0.6289], ["O", 0.3106, 0.6391, 0.9641], ["Y", 0.4665, 0.281, 0.822], ["O", 0.2136, 0.3221, 0.7355], ["O", 0.062, 0.3255, 0.6869], ["O", 0.265, 0.45, 0.9122], ["O", 0.7582, 0.9187, 0.9087], ["Y", 0.915, 0.8804, 0.9327], ["Y", 0.6456, 0.5391, 0.8726], ["N", 0.3257, 0.351, 0.8505], ["N", 0.4562, 0.4805, 0.9651], ["O", 0.2901, 0.2243, 0.7877], ["O", 0.9606, 0.51, 0.7603], ["O", 0.3628, 0.6661, 0.6285], ["N", 0.3097, 0.5476, 0.7893], ["O", 0.6937, 0.8309, 0.6275], ["O", 0.4522, 0.6059, 0.7368], ["O", 0.1858, 0.3395, 0.6283], ["O", 0.9727, 0.4488, 0.9099], ["Hf", 0.3864, 0.4338, 0.766], ["O", 0.8464, 0.6927, 0.9637], ["Y", 0.5618, 0.2204, 0.7357], ["Y", 0.3796, 0.8589, 0.8488], ["Y", 0.7589, 0.5091, 0.7817], ["N", 0.4273, 0.6819, 0.8639], ["N", 0.8109, 0.6921, 0.7522], ["O", 0.0052, 0.0066, 0.6277], ["Y", 0.0043, 0.7055, 0.7294], ["Hf", 0.8863, 0.418, 0.8704], ["Hf", 0.6524, 0.5196, 0.6529], ["N", 0.358, 0.0701, 0.8496], ["O", 0.9998, 0.5146, 0.9664], ["O", 0.556, 0.4976, 0.8006]]}, "structure_after_r2scan": {"lattice_angstrom": [[9.228, 5.328, 0.0], [-9.228, 5.328, 0.0], [0.0, 0.0, 46.202]], "sites_fractional": [["Si", 0.9961, 0.4968, 0.5955], ["Si", 0.1629, 0.8363, 0.5924], ["Si", 0.9982, 0.9994, 0.5911], ["Si", 0.1688, 0.3345, 0.5921], ["Si", 0.3392, 0.6655, 0.5923], ["Si", 0.3283, 0.1647, 0.5933], ["Si", 0.499, 0.5, 0.5912], ["Si", 0.671, 0.832, 0.5926], ["Si", 0.493, 0.9927, 0.595], ["Si", 0.6614, 0.3301, 0.5967], ["Si", 0.8288, 0.6638, 0.5922], ["Si", 0.8339, 0.1641, 0.5955], ["C", 0.167, 0.6668, 0.5814], ["C", 0.3308, 0.9994, 0.5795], ["C", 0.165, 0.1663, 0.5787], ["C", 0.3329, 0.4988, 0.5785], ["C", 0.5025, 0.8327, 0.5794], ["C", 0.4983, 0.3308, 0.5802], ["C", 0.666, 0.6652, 0.5782], ["C", 0.8331, 0.0008, 0.5791], ["C", 0.6647, 0.1646, 0.5825], ["C", 0.8295, 0.4962, 0.581], ["C", 0.9956, 0.831, 0.5789], ["C", 0.999, 0.3328, 0.5804], ["Si", 0.1667, 0.6665, 0.5394], ["Si", 0.3331, 0.9999, 0.5389], ["Si", 0.1665, 0.1666, 0.5383], ["Si", 0.3331, 0.4997, 0.5381], ["Si", 0.5007, 0.8336, 0.5388], ["Si", 0.5003, 0.3324, 0.5391], ["Si", 0.6667, 0.6665, 0.5381], ["Si", 0.833, 0.0007, 0.5386], ["Si", 0.6664, 0.1666, 0.5401], ["Si", 0.8319, 0.4983, 0.5395], ["Si", 0.999, 0.8328, 0.5383], ["Si", 0.9992, 0.333, 0.5393], ["C", 0.1667, 0.5, 0.5251], ["C", 0.3333, 0.8333, 0.5251], ["C", 0.1667, 1.0, 0.5251], ["C", 0.3333, 0.3333, 0.5251], ["C", 0.5, 0.6667, 0.5251], ["C", 0.5, 0.1667, 0.5251], ["C", 0.6667, 0.5, 0.5251], ["C", 0.8333, 0.8333, 0.5251], ["C", 0.6667, 1.0, 0.5251], ["C", 0.8333, 0.3333, 0.5251], ["C", 0.0, 0.6667, 0.5251], ["C", 0.0, 0.1667, 0.5251], ["Si", 0.1667, 0.5, 0.4841], ["Si", 0.3333, 0.8333, 0.4841], ["Si", 0.1667, 1.0, 0.4841], ["Si", 0.3333, 0.3333, 0.4841], ["Si", 0.5, 0.6667, 0.4841], ["Si", 0.5, 0.1667, 0.4841], ["Si", 0.6667, 0.5, 0.4841], ["Si", 0.8333, 0.8333, 0.4841], ["Si", 0.6667, 1.0, 0.4841], ["Si", 0.8333, 0.3333, 0.4841], ["Si", 0.0, 0.6667, 0.4841], ["Si", 0.0, 0.1667, 0.4841], ["C", 0.1667, 0.6667, 0.4705], ["C", 0.3333, 0.0, 0.4705], ["C", 0.1667, 0.1667, 0.4705], ["C", 0.3333, 0.5, 0.4705], ["C", 0.5, 0.8333, 0.4705], ["C", 0.5, 0.3333, 0.4705], ["C", 0.6667, 0.6667, 0.4705], ["C", 0.8333, 0.0, 0.4705], ["C", 0.6667, 0.1667, 0.4705], ["C", 0.8333, 0.5, 0.4705], ["C", 0.0, 0.8333, 0.4705], ["C", 0.0, 0.3333, 0.4705], ["Si", 0.1667, 0.6667, 0.4296], ["Si", 0.3333, 0.0, 0.4296], ["Si", 0.1667, 0.1667, 0.4296], ["Si", 0.3333, 0.5, 0.4296], ["Si", 0.5, 0.8333, 0.4296], ["Si", 0.5, 0.3333, 0.4296], ["Si", 0.6667, 0.6667, 0.4296], ["Si", 0.8333, 0.0, 0.4296], ["Si", 0.6667, 0.1667, 0.4296], ["Si", 0.8333, 0.5, 0.4296], ["Si", 0.0, 0.8333, 0.4296], ["Si", 0.0, 0.3333, 0.4296], ["C", 1.0, 0.5, 0.4161], ["C", 0.1667, 0.8333, 0.4161], ["C", 0.0, 0.0, 0.4161], ["C", 0.1667, 0.3333, 0.4161], ["C", 0.3333, 0.6667, 0.4161], ["C", 0.3333, 0.1667, 0.4161], ["C", 0.5, 0.5, 0.4161], ["C", 0.6667, 0.8333, 0.4161], ["C", 0.5, 1.0, 0.4161], ["C", 0.6667, 0.3333, 0.4161], ["C", 0.8333, 0.6667, 0.4161], ["C", 0.8333, 0.1667, 0.4161], ["Si", 1.0, 0.5, 0.3752], ["Si", 0.1667, 0.8333, 0.3752], ["Si", 0.0, 0.0, 0.3752], ["Si", 0.1667, 0.3333, 0.3752], ["Si", 0.3333, 0.6667, 0.3752], ["Si", 0.3333, 0.1667, 0.3752], ["Si", 0.5, 0.5, 0.3752], ["Si", 0.6667, 0.8333, 0.3752], ["Si", 0.5, 1.0, 0.3752], ["Si", 0.6667, 0.3333, 0.3752], ["Si", 0.8333, 0.6667, 0.3752], ["Si", 0.8333, 0.1667, 0.3752], ["C", 0.1667, 0.6667, 0.3615], ["C", 0.3333, 0.0, 0.3615], ["C", 0.1667, 0.1667, 0.3615], ["C", 0.3333, 0.5, 0.3615], ["C", 0.5, 0.8333, 0.3615], ["C", 0.5, 0.3333, 0.3615], ["C", 0.6667, 0.6667, 0.3615], ["C", 0.8333, 0.0, 0.3615], ["C", 0.6667, 0.1667, 0.3615], ["C", 0.8333, 0.5, 0.3615], ["C", 0.0, 0.8333, 0.3615], ["C", 0.0, 0.3333, 0.3615], ["H", 0.1667, 0.6667, 0.3383], ["H", 0.3333, 0.0, 0.3383], ["H", 0.1667, 0.1667, 0.3383], ["H", 0.3333, 0.5, 0.3383], ["H", 0.5, 0.8333, 0.3383], ["H", 0.5, 0.3333, 0.3383], ["H", 0.6667, 0.6667, 0.3383], ["H", 0.8333, 0.0, 0.3383], ["H", 0.6667, 0.1667, 0.3383], ["H", 0.8333, 0.5, 0.3383], ["H", 0.0, 0.8333, 0.3383], ["H", 0.0, 0.3333, 0.3383], ["Si", 0.0053, 0.5038, 0.0008], ["Si", 0.1627, 0.8302, 0.9997], ["Si", 0.0017, 0.0036, 0.0004], ["Si", 0.1711, 0.3357, 0.0096], ["Si", 0.3327, 0.6681, 0.9983], ["Si", 0.3364, 0.1656, 1.0], ["Si", 0.4948, 0.4966, 0.9998], ["Si", 0.6658, 0.8335, 0.9994], ["Si", 0.4988, 0.0001, 0.9993], ["Si", 0.6698, 0.3363, 0.9968], ["Si", 0.8342, 0.6706, 0.999], ["Si", 0.835, 0.1646, 0.9969], ["C", 0.169, 0.668, 0.0138], ["C", 0.3317, 0.9982, 0.0133], ["C", 0.1705, 0.1678, 0.0142], ["C", 0.3345, 0.5046, 0.0149], ["C", 0.4996, 0.8336, 0.0128], ["C", 0.5018, 0.3328, 0.0131], ["C", 0.6651, 0.6657, 0.0126], ["C", 0.8332, 1.0, 0.0132], ["C", 0.6688, 0.1685, 0.0117], ["C", 0.8357, 0.5026, 0.0123], ["C", 0.9993, 0.8352, 0.0137], ["C", 0.0006, 0.3326, 0.0134], ["Si", 0.1676, 0.6676, 0.0544], ["Si", 0.3335, 0.9996, 0.0542], ["Si", 0.1676, 0.166, 0.0557], ["Si", 0.3342, 0.502, 0.0557], ["Si", 0.4996, 0.8335, 0.0539], ["Si", 0.5013, 0.3329, 0.054], ["Si", 0.6668, 0.6664, 0.0539], ["Si", 0.8321, 0.9992, 0.054], ["Si", 0.6668, 0.1667, 0.0533], ["Si", 0.8333, 0.5008, 0.0538], ["Si", 0.9991, 0.833, 0.0543], ["Si", 0.9992, 0.3329, 0.0553], ["C", 0.1667, 0.5, 0.068], ["C", 0.3333, 0.8333, 0.068], ["C", 0.1667, 1.0, 0.068], ["C", 0.3333, 0.3333, 0.068], ["C", 0.5, 0.6667, 0.068], ["C", 0.5, 0.1667, 0.068], ["C", 0.6667, 0.5, 0.068], ["C", 0.8333, 0.8333, 0.068], ["C", 0.6667, 1.0, 0.068], ["C", 0.8333, 0.3333, 0.068], ["C", 0.0, 0.6667, 0.068], ["C", 0.0, 0.1667, 0.068], ["Si", 0.1667, 0.5, 0.109], ["Si", 0.3333, 0.8333, 0.109], ["Si", 0.1667, 1.0, 0.109], ["Si", 0.3333, 0.3333, 0.109], ["Si", 0.5, 0.6667, 0.109], ["Si", 0.5, 0.1667, 0.109], ["Si", 0.6667, 0.5, 0.109], ["Si", 0.8333, 0.8333, 0.109], ["Si", 0.6667, 1.0, 0.109], ["Si", 0.8333, 0.3333, 0.109], ["Si", 0.0, 0.6667, 0.109], ["Si", 0.0, 0.1667, 0.109], ["C", 0.1667, 0.6667, 0.1226], ["C", 0.3333, 0.0, 0.1226], ["C", 0.1667, 0.1667, 0.1226], ["C", 0.3333, 0.5, 0.1226], ["C", 0.5, 0.8333, 0.1226], ["C", 0.5, 0.3333, 0.1226], ["C", 0.6667, 0.6667, 0.1226], ["C", 0.8333, 0.0, 0.1226], ["C", 0.6667, 0.1667, 0.1226], ["C", 0.8333, 0.5, 0.1226], ["C", 0.0, 0.8333, 0.1226], ["C", 0.0, 0.3333, 0.1226], ["Si", 0.1667, 0.6667, 0.1635], ["Si", 0.3333, 0.0, 0.1635], ["Si", 0.1667, 0.1667, 0.1635], ["Si", 0.3333, 0.5, 0.1635], ["Si", 0.5, 0.8333, 0.1635], ["Si", 0.5, 0.3333, 0.1635], ["Si", 0.6667, 0.6667, 0.1635], ["Si", 0.8333, 0.0, 0.1635], ["Si", 0.6667, 0.1667, 0.1635], ["Si", 0.8333, 0.5, 0.1635], ["Si", 0.0, 0.8333, 0.1635], ["Si", 0.0, 0.3333, 0.1635], ["C", 1.0, 0.5, 0.177], ["C", 0.1667, 0.8333, 0.177], ["C", 0.0, 0.0, 0.177], ["C", 0.1667, 0.3333, 0.177], ["C", 0.3333, 0.6667, 0.177], ["C", 0.3333, 0.1667, 0.177], ["C", 0.5, 0.5, 0.177], ["C", 0.6667, 0.8333, 0.177], ["C", 0.5, 1.0, 0.177], ["C", 0.6667, 0.3333, 0.177], ["C", 0.8333, 0.6667, 0.177], ["C", 0.8333, 0.1667, 0.177], ["Si", 1.0, 0.5, 0.218], ["Si", 0.1667, 0.8333, 0.218], ["Si", 0.0, 0.0, 0.218], ["Si", 0.1667, 0.3333, 0.218], ["Si", 0.3333, 0.6667, 0.218], ["Si", 0.3333, 0.1667, 0.218], ["Si", 0.5, 0.5, 0.218], ["Si", 0.6667, 0.8333, 0.218], ["Si", 0.5, 1.0, 0.218], ["Si", 0.6667, 0.3333, 0.218], ["Si", 0.8333, 0.6667, 0.218], ["Si", 0.8333, 0.1667, 0.218], ["C", 0.1667, 0.6667, 0.2316], ["C", 0.3333, 0.0, 0.2316], ["C", 0.1667, 0.1667, 0.2316], ["C", 0.3333, 0.5, 0.2316], ["C", 0.5, 0.8333, 0.2316], ["C", 0.5, 0.3333, 0.2316], ["C", 0.6667, 0.6667, 0.2316], ["C", 0.8333, 0.0, 0.2316], ["C", 0.6667, 0.1667, 0.2316], ["C", 0.8333, 0.5, 0.2316], ["C", 0.0, 0.8333, 0.2316], ["C", 0.0, 0.3333, 0.2316], ["H", 0.1667, 0.6667, 0.2548], ["H", 0.3333, 0.0, 0.2548], ["H", 0.1667, 0.1667, 0.2548], ["H", 0.3333, 0.5, 0.2548], ["H", 0.5, 0.8333, 0.2548], ["H", 0.5, 0.3333, 0.2548], ["H", 0.6667, 0.6667, 0.2548], ["H", 0.8333, 0.0, 0.2548], ["H", 0.6667, 0.1667, 0.2548], ["H", 0.8333, 0.5, 0.2548], ["H", 0.0, 0.8333, 0.2548], ["H", 0.0, 0.3333, 0.2548], ["O", 0.2098, 0.7467, 0.7443], ["Y", 0.7393, 0.9505, 0.8664], ["Y", 0.0659, 0.1727, 0.8167], ["N", 0.6724, 0.3532, 0.9592], ["O", 0.0668, 0.9139, 0.7433], ["N", 0.4728, 0.9736, 0.6316], ["N", 0.6431, 0.3187, 0.8546], ["O", 0.9031, 0.606, 0.8188], ["Y", 0.9502, 0.2867, 0.7461], ["Y", 0.2991, 0.9656, 0.9348], ["N", 0.0224, 0.3947, 0.8454], ["O", 0.5763, 0.2186, 0.7855], ["N", 0.5013, 0.9513, 0.7471], ["Y", 0.8238, 0.8699, 0.7719], ["Y", 0.8748, 0.5229, 0.9365], ["Y", 0.0602, 0.3386, 0.9423], ["O", 0.9721, 0.0352, 0.8583], ["Y", 0.8477, 0.3294, 0.66], ["O", 0.7172, 0.7349, 0.8487], ["O", 0.0414, 0.0365, 0.6825], ["N", 0.8539, 0.1661, 0.6335], ["Hf", 0.6691, 0.9891, 0.7196], ["O", 0.1245, 0.7838, 0.6886], ["N", 0.0058, 0.9371, 0.8038], ["Hf", 0.6272, 0.6084, 0.718], ["O", 0.0922, 0.9277, 0.9084], ["O", 0.6646, 0.834, 0.9634], ["O", 0.4905, 0.9966, 0.9638], ["O", 0.3482, 0.0711, 0.7095], ["O", 0.0214, 0.0248, 0.9658], ["Hf", 0.032, 0.1777, 0.6508], ["O", 0.7385, 0.1595, 0.889], ["Y", 0.9773, 0.8298, 0.6576], ["N", 0.4969, 0.4639, 0.6868], ["O", 0.5371, 0.9929, 0.6887], ["O", 0.6463, 0.8029, 0.7034], ["Y", 0.072, 0.5431, 0.8048], ["Hf", 0.5205, 0.1238, 0.8762], ["O", 0.8566, 0.5601, 0.8876], ["O", 0.8791, 0.1724, 0.7911], ["N", 0.8542, 0.1722, 0.9604], ["O", 0.5736, 0.9897, 0.8435], ["Y", 0.4479, 0.1268, 0.657], ["Hf", 0.4967, 0.3432, 0.941], ["O", 0.4166, 0.185, 0.9072], ["Y", 0.5349, 0.8317, 0.6551], ["O", 0.3275, 0.696, 0.6875], ["Hf", 0.2062, 0.4299, 0.869], ["Y", 0.2964, 0.4744, 0.6952], ["O", 0.1426, 0.8369, 0.6281], ["O", 0.8039, 0.6347, 0.6898], ["O", 0.4489, 0.9406, 0.903], ["Y", 0.4838, 0.6257, 0.8228], ["Y", 0.1835, 0.6806, 0.6489], ["O", 0.5059, 0.5101, 0.6263], ["Y", 0.6667, 0.0337, 0.934], ["Hf", 0.3262, 0.8679, 0.7103], ["N", 0.5828, 0.8122, 0.7905], ["Y", 0.4982, 0.6575, 0.9344], ["N", 0.6505, 0.3317, 0.6368], ["Hf", 0.3787, 0.7355, 0.7703], ["Hf", 0.0767, 0.082, 0.7231], ["O", 0.3383, 0.1615, 0.9642], ["Y", 0.6362, 0.0501, 0.7965], ["Y", 0.9503, 0.8089, 0.8421], ["O", 0.7487, 0.22, 0.7219], ["O", 0.1508, 0.8182, 0.9649], ["Y", 0.1924, 0.9411, 0.7828], ["N", 0.2674, 0.7822, 0.804], ["O", 0.8194, 0.6631, 0.6284], ["O", 0.5712, 0.5104, 0.9118], ["O", 0.5383, 0.4032, 0.7459], ["N", 0.8833, 0.0483, 0.7364], ["N", 0.992, 0.497, 0.6327], ["Y", 0.2034, 0.1309, 0.8823], ["O", 0.3184, 0.1598, 0.6285], ["O", 0.3342, 0.6567, 0.9631], ["Y", 0.4307, 0.247, 0.8217], ["O", 0.1875, 0.299, 0.7355], ["O", 0.0466, 0.3179, 0.6852], ["O", 0.1876, 0.3151, 0.9062], ["O", 0.7188, 0.8758, 0.9095], ["Y", 0.9002, 0.873, 0.935], ["Y", 0.6556, 0.5221, 0.8703], ["N", 0.2732, 0.3108, 0.8461], ["N", 0.4616, 0.4824, 0.964], ["O", 0.2704, 0.191, 0.7844], ["O", 0.9332, 0.481, 0.7625], ["O", 0.3523, 0.6617, 0.6279], ["N", 0.2772, 0.5168, 0.7884], ["O", 0.6864, 0.8298, 0.6275], ["O", 0.4259, 0.5819, 0.7368], ["O", 0.1788, 0.3326, 0.6278], ["O", 0.977, 0.4164, 0.9092], ["Hf", 0.3595, 0.4059, 0.7653], ["O", 0.8415, 0.6824, 0.9629], ["Y", 0.5381, 0.1998, 0.7371], ["Y", 0.3431, 0.828, 0.8505], ["Y", 0.7338, 0.4871, 0.7832], ["N", 0.3688, 0.6364, 0.8641], ["N", 0.7842, 0.6655, 0.7522], ["O", 0.0009, 0.0016, 0.6269], ["Y", 0.9738, 0.6794, 0.7282], ["Hf", 0.8595, 0.3712, 0.872], ["Hf", 0.6425, 0.5095, 0.653], ["N", 0.3304, 0.0451, 0.8518], ["O", 0.0163, 0.497, 0.9657], ["O", 0.5287, 0.4687, 0.8027]]}, "definitions": "The barrier for holes is the channel's valence edge less the insulator's, and that for electrons is the insulator's conduction edge less the channel's. By our own rule, the glass's valence edge passes over one filled level for every 20 anions, which in oxides usually puts it 0.2 to 0.7 eV under the highest, and with nitrogen can put it further. Its conduction edge passes over up to as many empty levels that are spread over fewer than ten atoms.", "run_times": ["r²SCAN and HSE06 on the channel's crystal (8 atoms): 8 s on 16 vCPUs (Intel Xeon).", "melt, quench and vibrations of the glass with PET-MAD, 6 runs (97 atoms): 1,109 to 1,842 s each on 4 vCPUs (AMD EPYC).", "r²SCAN relaxation of the glass in the DFT code, 6 runs (97 atoms): 119 to 697 s each on 16 vCPUs (AMD EPYC, Intel Xeon).", "levels of the glass in the DFT code, once with HSE06 and twice with dielectric-dependent PBE0, 6 runs (97 atoms): 278 to 493 s each on 16 vCPUs (AMD EPYC, Intel Xeon).", "melt and quench of the insulator on the channel with PET-MAD, 10 runs (276 atoms): 1,181 to 1,949 s each on 16 vCPUs (AMD EPYC).", "r²SCAN relaxation of the stack in the DFT code, 10 runs (372 atoms): 397 to 1,478 s each on 16 vCPUs (AMD EPYC, Intel Xeon)."]}